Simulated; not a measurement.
{"formula": "NbN", "space_group": "P-6m2", "property": "relaxed structure and formation energy", "method": {"name": "r²SCAN", "program": "dft", "known_error": "On compounds other than oxides and halides in our tests, it missed measured formation enthalpies by 0.06 eV per atom and volumes by 1.6% on average. Its competing phases and elements may have used any of our builds. Put on one zero, their energies agreed within 0.13 meV per atom in nine of ten, but about one magnetic run in fifty ended in another state."}, "notes": ["A learned potential took the relaxation's first steps, and DFT finished it. No distortion of lower symmetry was looked for, except any that an order of spins or orbitals brings, so the crystal may be unstable against one.", "The hull is built from a list of measured and predicted phases of these elements, in the same method. Most of those were relaxed by a learned potential and then loosely by DFT, which in a few left the potential's cell as it was.", "In our tests the cohesive energies of 22 transition metals missed by 0.4 eV per atom on average, and a compound carries its elements' errors in proportion.", "The states at the Fermi level are averaged over about 0.1 eV.", "The formation energy is relative to bcc Nb and N₂ molecules.", "A real form can lie above another if it is made at high pressure or temperature. DFT can also misrank two forms, as r²SCAN puts rutile above anatase, and hcp Co above bcc."], "structure": {"cell": {"a": 2.953, "c": 2.877}, "sites": [["Nb", "1a", 0, 0, 0], ["N", "1d", "1/3", "2/3", 0.5]], "relaxed_in": "r²SCAN", "before_relaxation": {"source": "a calculated one from the Materials Project", "space_group": "P-6m2", "cell": {"a": 2.972, "c": 2.9}, "sites": [["Nb", "1a", 0, 0, 0], ["N", "1d", "1/3", "2/3", 0.5]]}}, "values": {"formation_energy_eV_per_atom": -1.332, "energy_above_hull_meV_per_atom": 6, "cohesive_energy_eV_per_atom": 6.94, "band_gap_eV": 0.0, "states_at_fermi_level_per_eV_per_atom": 0.08, "unenhanced_sommerfeld_coefficient_mJ_per_K2_per_mol_of_atoms": 0.2, "density_g_per_cm3": 8.17, "volume_Å3_per_atom": 10.86, "magnetic_order": "none", "dimensions_of_bonding": 3, "is_polar": false, "nearest_neighbours_Å": {"Nb–N": 2.23}, "neighbours": {"Nb": "6 N at 2.23 Å and 8 Nb (2 at 2.88 and 6 at 2.95 Å) [NbN₆ trigonal prism]", "N": "6 Nb at 2.23 Å"}, "lowest_mixture_of_other_formulas": [{"formula": "Nb5N6", "space_group": "P6_3/mcm", "share_of_atoms": 0.786, "formation_energy_eV_per_atom": -1.285, "structure_is_from": "the Materials Project"}, {"formula": "Nb2N", "space_group": "P-31m", "share_of_atoms": 0.214, "formation_energy_eV_per_atom": -1.052, "structure_is_from": "the Materials Project"}], "energy_above_that_mixture_meV_per_atom": -97}, "measured": ["Measured on NbN (phase not stated): Sommerfeld coefficient 1.3 mJ/(K²·mol of atoms) (low-temperature specific heat).", "Measured on NbN (δ, cubic, Fm-3m): band gap 0 eV (a metal, no gap).", "Measured on NbN (Fm-3m): band gap 0 eV (a metal, no gap).", "Measured on NbN (NaCl type, Fm-3m): cohesive energy 7.405 eV per atom.", "Measured on NbN (phase not stated): cohesive energy 7.51 eV per atom.", "Measured on NbN (fcc, Fm-3m): density 8.4 g/cm³ (298 K).", "Measured on NbN (fcc, Fm-3m): density 8.41 g/cm³ (from lattice parameter).", "Measured on NbN (B1 (NaCl), Fm-3m): density 8.43 g/cm³.", "Measured on NbN (phase not stated): formation enthalpy -236.4 kJ/mol (298.15 K).", "Measured on NbN (hexagonal): formation enthalpy -55.9 kcal/mol (298 K).", "Measured on NbN (phase not stated): formation enthalpy -237.7 kJ/mol (298 K).", "Measured: volume 10.44 Å³/atom (diffraction)."], "notes_on_the_results": {"notes": ["Through its 6 N, Nb shares faces with 2 Nb, edges with 6 Nb, and corners with 12 Nb (Nb–N–Nb 135°).", "The crystal lies 6 meV per atom above another structure of this formula, one built by analogy with a form of TaN, in space group P-62m. That structure has a formation energy of −1.338 eV per atom and 11.5 Å³ per atom, and is listed with 6 atoms in its primitive cell. On its own mesh of k-points, that structure's gap is zero in r²SCAN.", "The relaxed crystal is itself among the listed phases, one from the Materials Project, and the Materials Project or the COD lists a sample in its space group.", "No lower state came from starting with parallel spins.", "It has no gap, as the valence and conduction bands overlap, by at least 0.55 eV."]}, "run_times": {"relaxation_and_ground_state": ["r²SCAN single point, 4 runs (2 atoms): from 4 s (8×8×8 k-mesh, spin-polarised) to 5 s (2,940 k-points, spin-polarised, light settings) on 4 vCPUs, summing to 18 s.", "r²SCAN relaxation, 2 runs (2 atoms): 5 s (17×17×17 k-mesh, 6 steps) and 10 s (11,132 k-points, 4 steps) on 4 vCPUs (Intel Xeon 6975P-C).", "r²SCAN single point with band energies, 4 runs (2 atoms, 2,366 k-points): from 3 s (bands at 6 k-points) to 12 s (bands at 642 k-points) on 4 vCPUs, summing to 27 s.", "Together these used 4.0 vCPU-minutes."]}}